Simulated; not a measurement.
{"formula": "LuCu2", "space_group": "Imma", "property": "surface energy and work function", "of": {"face": "(1 0 1)", "termination": "2 Cu, with Lu at 1.05 Å beneath it as cut"}, "method": {"name": "r²SCAN on a slab", "program": "dft", "known_error": "In our r²SCAN tests, work functions were 0.2 eV too low on average and up to 0.7 (37 faces of 16 crystals), and five elements' mean surface energies within 21% of measurement; compounds' are untested."}, "notes": ["The surface stress is rough: in our test on one face of a metal, it went from 0.8 to 1.9 N/m with the mesh and the thickness.", "The cut breaks 29.3 Lu–Cu (2.91 to 3.03 Å), 14.6 Cu–Cu (2.44 to 2.45 Å) and 3.7 Lu–Lu (3.58 Å) bonds per nm², for the two new faces together.", "The slab is bare and stoichiometric. A learned potential (PET-OMat) chose its cut and starting positions, from which r²SCAN relaxed it. A reconstruction may have been missed, and no other thickness was tried."], "caution": "The crystal's structure or ground state is in some doubt; see the notes after the results.", "structure": {"cell": {"a": 4.231, "b": 6.594, "c": 7.133}, "sites": [["Lu", "4e", 0, 0.25, 0.0474], ["Cu", "8h", 0, 0.0533, 0.6648]], "relaxed_in": "r²SCAN", "starting_structure": "a calculated one from the Materials Project", "slab": {"atoms": 24, "thickness_A": 14.6, "surface_cell": {"a": 5.3, "b": 5.3, "gamma": 103.0}}}, "values": {"surface_energy_J_per_m2": 1.67, "work_function_eV": 4.3, "tensile_surface_stress_averaged_over_directions_N_per_m": 0.0, "outer_atoms_move_out_from_slab_middle_A": {"Cu": -0.08}}, "ground_state": {"method": "r²SCAN", "program": "dft", "energy_above_hull_meV_per_atom": 0, "magnetic_order": "none"}, "notes_on_the_results": {"notes": ["The remaining notes are on the crystal's structure and ground state.", "Learned potentials relaxed some other structures of this formula and put them higher, and DFT didn't calculate them, so one may still be lower."]}, "run_times": {"this_property": ["The learned potential PET-OMat, first guess at the structure, which DFT may not use (6 atoms): 7 s on 4 vCPUs (AMD EPYC).", "The learned potential PET-OMat, screening and relaxations of candidate slabs, 3 runs (at most 112 atoms): from 28 s (1 face) to 1.7 min (12 faces) on 16 vCPUs (AMD EPYC), summing to 2.8 min.", "r²SCAN relaxation in a fixed cell, 5 runs (cell with vacuum, 4 steps): from 38 s to 60 s (both of those: 24 atoms, 54 k-points) on 16 vCPUs, summing to 3.9 min.", "r²SCAN single point, 8 runs: from 26 s (6 atoms, 2,178 k-points) to 94 s (24 atoms, 121 k-points, cell with vacuum) on 16 vCPUs (Intel Xeon), summing to 7.8 min.", "Together these used 3.9 vCPU-hours.", "These runs were for 5 cuts of its faces together."]}}